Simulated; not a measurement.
{"formula": "CoP", "space_group": "Pnma", "property": "relaxed structure and ground state", "method": {"name": "PBE0", "program": "dft", "in_general": "The crystal is relaxed with density functional theory in a plane-wave PAW code, using PBE0, a hybrid functional with a quarter of exact exchange, with spin. DFT starts from a learned potential's guess (PET-MAD or PET-OMat) where that lies near the starting structure, and from the starting structure too where the guess goes far. A few collinear magnetic orders are tried wherever a moment survives, and the relaxation keeps the starting symmetry unless such an order lowers it. All this is at 0 K, for perfectly ordered crystals, without zero-point energy, spin–orbit coupling, a Hubbard U or long-range dispersion forces. Here r²SCAN relaxes each crystal first and searches its magnetic orders. PBE0 then relaxes it again on a coarser k-mesh, and its energy is corrected to the usual mesh by the change that r²SCAN shows between the two. In HSE06, where we tested it, that leaves an error of about 2 meV per atom in an insulator, and up to 20 in a metal. Where both functionals give a crystal no moments and a gap of over 0.15 eV, and r²SCAN shows that the coarser mesh displaces its structure, that is corrected in the same way.", "caveats": ["The hcp Co that was compared keeps the crystal's symmetry. In our tests in HSE06, a state of its d orbitals with lower symmetry lay up to 0.11 eV per atom below that, though still above fcc Co."]}, "notes": ["PBE0 began from r²SCAN's result, and ran on a coarser k-mesh. Its energy is corrected to the usual mesh by the change that r²SCAN shows between the two, which in a metal leaves it uncertain by 5 to 20 meV per atom.", "The hcp Co that was compared keeps the crystal's symmetry. In our tests in HSE06, a state of its d orbitals with lower symmetry lay up to 0.11 eV per atom below that, though still above fcc Co."], "caution": "Some of these results are doubtful; see the notes after them.", "structure": {"cell": {"a": 5.02, "b": 3.213, "c": 5.484}, "sites": [["Co", "4c", -0.0027, 0.25, 0.201], ["P", "4c", 0.1888, 0.25, 0.5795]], "relaxed_in": "PBE0", "starting_structure": "a measured one from the Crystallography Open Database", "before_relaxation": {"space_group": "Pnma", "cell": {"a": 5.076, "b": 3.281, "c": 5.599}, "sites": [["Co", "4c", 0.005, 0.25, 0.2], ["P", "4c", 0.19, 0.25, 0.57]]}}, "values": {"volume_Å3_per_atom": 11.06, "density_g_per_cm3": 6.75, "formation_energy_eV_per_atom": -0.36, "band_gap_eV": 0.0, "magnetic_order": "ferromagnetic", "net_spin_moment_μB_per_formula_unit": 0.31, "largest_atomic_spin_moment_μB": 0.38}, "measured": ["Measured at an unlisted temperature: a = 5.076 Å, b = 3.281 Å and c = 5.599 Å (Wyckoff, Crystal Structures, volume 1, 1963; COD 9008928). The relaxed volume is 5.1% smaller. In the measured cell, the relaxed fractional coordinates put every atom within 0.06 Å of its measured place."], "notes_on_the_results": {"notes": ["Relaxed CoP: space group Pnma, 8 atoms in the primitive cell, 11.06 Å³ per atom, 6.75 g/cm³", "Neighbours: Co has 6 P at 2.18 to 2.35 Å and 4 Co (2 at 2.57 and 2 at 2.73 Å) [CoP₆ octahedron, angles 72 to 106°]. P has 6 Co at 2.18 to 2.35 Å.", "Formation energy: −0.360 eV per atom, from ferromagnetic fcc Co (space group Fm-3m; PBE0 puts this form 130 meV per atom lower than hcp Co) and black P (space group Cmce; measured enthalpies usually start from red P or else from white P, which lies higher).", "Magnetism: undecided, since PBE0 can't rank its best parallel and opposed orders. The results here are for the one that is ferromagnetic, with a net moment of 0.31 μB per formula unit (μ₀M = 0.161 T). The moments within atomic spheres, whose radii are about 0.4 of each atom's shortest bond and so grow with it, are Co 0.38 μB. r²SCAN searched the magnetic orders from 13 collinear starts, and its best with opposed spins was then relaxed in PBE0 too. In PBE0 that lies 4.8 meV per Co above parallel spins, give or take 40 on these k-meshes, which is too little to rank them. The order that can't be ranked against this one has a net moment. In r²SCAN itself, the best order with opposed spins lies 6.6 meV per Co above parallel spins.", "The d or f electrons can settle in several states. Started with a U on them, they end 42 meV per atom lower than from the usual start, before PBE0 moves any atom, and that state is given. The U itself isn't in the result. In a magnetic alloy or element, PBE0 has several states of the d orbitals, and one of lower symmetry may lie below this one. In our tests in HSE06 one did in four of eight such metals, by 0.04 to 0.21 eV per atom. Opposed spins can themselves lower the symmetry and reach such a state, so the difference between the two orders may be off by as much.", "r²SCAN had relaxed the crystal to 11.30 Å³ per atom.", "Band gap (PBE0): none, so it is a metal."], "on_the_method": {"caveats": ["The U itself isn't in the result. In a magnetic alloy or element, PBE0 has several states of the d orbitals, and one of lower symmetry may lie below this one. In our tests in HSE06 one did in four of eight such metals, by 0.04 to 0.21 eV per atom. Opposed spins can themselves lower the symmetry and reach such a state, so the difference between the two orders may be off by as much."]}}, "run_times": {"this_calculation": ["r²SCAN single point, 17 runs: from 7 s (8 atoms, 90 k-points, spin-polarised) to 67 s (16 atoms, 192 k-points, spin-polarised, light settings) on 4 vCPUs, summing to 5.8 min.", "r²SCAN single point, 5 runs (spin-polarised): from 5 s (16 atoms, 200 k-points, light settings) to 30 s (16 atoms, 504 k-points) on 16 vCPUs, summing to 70 s.", "r²SCAN single point (16 atoms, 192 k-points, spin-polarised, light settings): 3 s on one H100 GPU.", "r²SCAN relaxation, 2 runs (8 atoms, 400 k-points, 6 steps): 16 s and 29 s (spin-polarised) on 4 vCPUs (Intel Xeon 6975P-C).", "r²SCAN relaxation, 4 runs (16 atoms, spin-polarised): from 14 s (240 k-points, 6 steps) to 38 s (504 k-points, 4 steps) on 16 vCPUs (AMD EPYC), summing to 89 s.", "r²SCAN relaxation, 2 runs (16 atoms, spin-polarised): 4 s (200 k-points, 3 steps) and 4 s (504 k-points, 4 steps) on one H100 GPU.", "r²SCAN single point, 2 runs (8 atoms, 360 k-points, spin-polarised, light settings): 73 s to 1.7 min each on 4 vCPUs (Intel Xeon).", "PBE0 single point, 8 runs: from 71 s (8 atoms, 160 k-points) to 27 min (16 atoms, 80 k-points, spin-polarised) on 16 vCPUs, summing to 67 min.", "PBE0 relaxation, 2 runs (spin-polarised, 6 steps): 4.6 min (8 atoms, 160 k-points) and 31 min (16 atoms, 80 k-points) on 16 vCPUs (AMD EPYC).", "Together these used 29 vCPU-hours and 11 s of an H100."]}}